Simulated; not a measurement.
{"formula": "Ag2VSe4", "space_group": "P-42m", "property": "orbital make-up of the electronic states", "method": {"name": "r²SCAN+rVV10, with Löwdin's projections of the states", "program": "our DFT code", "known_error": "In our tests on 61 crystals, our DFT code and VASP agreed within 0.05 eV on a centre and 1 point on a share nine times in ten, but another choice of orbitals often changes a share by 10 to 60% of itself, and typically moves a centre by 0.1 eV, or by 0.3 for an early metal's d and 0.7 for a metal's p."}, "notes": ["Our DFT code projects the states on free atoms' orbitals, made orthogonal by Löwdin's method, and our own script averages over energy, so counts and shares are approximate.", "A shell's centre is the mean energy of the middle 80% of its filled states, over all its element's atoms, and its marks are the means around their 10% and 90% points. Its count includes its share of the bonds, so a formally empty shell has one too.", "Energies are from the Fermi level, and states are counted down to −12 eV, or −17 for V 3d and Se 4p. A shell may have gaps between its marks, so its centre is a mean and needn't be a level. Weight in a distant band can pull a mark far out, and the centre too.", "Densities of states are of both spins, and are converged to about 5%, except beside narrow peaks and in dips. Those at the Fermi level are averaged over about 0.1 eV, so beside a steep edge they take in its tail.", "The rest of the states lies in shells that aren't named, such as most elements' outer s, or in no orbital, as between the atoms. Most metals' empty p shells aren't projected on, so their neighbours' counts and shares take in part of that weight.", "These states are calculated without spin–orbit coupling, which would split Se 4p."], "values": {"filled_shells": {"Ag 4d": {"electrons_per_atom": 9.7, "centre_eV": -4.12, "lower_mark_eV": -5.0, "upper_mark_eV": -2.1}, "V 3d": {"electrons_per_atom": 3.9, "centre_eV": -2.26, "lower_mark_eV": -5.5, "upper_mark_eV": -1.1}, "Se 4p": {"electrons_per_atom": 4.5, "centre_eV": -2.5, "lower_mark_eV": -4.8, "upper_mark_eV": -0.4}}, "states_at_the_fermi_level_per_eV_per_atom": 0.52, "mean_states_per_eV_per_atom_in_ranges_from_the_fermi_level": {"−1.5 to 0 eV": 0.58, "−0.3 to 0 eV": 0.91, "0 to 0.3 eV": 0.39, "0 to 1.5 eV": 0.19}, "shares_at_the_fermi_level_percent": {"Se 4p": 80, "Ag 4d": 14, "V 3d": 3, "the rest": 3}, "states_at_the_fermi_level_per_eV_per_atom_of_its_element": {"Ag 4d": 0.26, "V 3d": 0.093, "Se 4p": 0.72}}, "structure": {"cell": {"a": 5.896, "c": 5.432}, "sites": [["Ag", "2e", 0.5, 0, 0], ["V", "1a", 0, 0, 0], ["Se", "4n", 0.2124, 0.2124, 0.2728]], "relaxed_in": "r²SCAN+rVV10", "starting_structure": "a calculated one from the Alexandria database"}, "ground_state": {"method": "r²SCAN+rVV10", "program": "our DFT code", "energy_above_hull_meV_per_atom": 119, "magnetic_order": "none"}, "notes_on_the_results": {"notes": ["Within 1.5 eV of the Fermi level the density of states, per eV and atom and averaged over about 0.1 eV, is highest (1.15) at −0.25 eV. It stays above half of that from −0.58 to −0.03 eV. Unaveraged, it is under 0.002, as in a gap or a very light band, from about +0.63 to +1.23 eV."]}, "run_times": {"this_property": ["Our DFT code, r²SCAN+rVV10 single point with density of states (7 atoms, 252 k-points, 1,452-point k-mesh for the density of states): 22 s on 16 vCPUs (AMD EPYC)."]}}